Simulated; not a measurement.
{"formula": "C4H14F2N2O10P2U2", "space_group": "P-1", "property": "surface energy and band edges", "of": {"face": "(1 0 -2)", "termination": "OF, with 2 H at 0.60 Å beneath it as cut"}, "method": {"name": "r²SCAN+rVV10 on a slab, with HSE06 for the band edges that are marked so", "program": "dft", "known_error": "In our tests on ten faces, ionisation energies were on average 0.4 eV off in HSE06 and 0.8 in r²SCAN, and up to 1.1 and 1.7 too low (MgO), and seven faces' affinities 0.3 and 0.4 eV off on average, and up to 0.9 and 1.2; the surface energy is untested."}, "notes": ["The band edges are the crystal's own, and leave out the face's states in the gap.", "Layers, chains or molecules can stay where the learned potential left them, with forces under the limit, so the outer atoms' moves are unsure.", "The cut isn't flat, but goes round some atoms.", "The slab is bare and stoichiometric. A learned potential (PET-OMat) chose its cut and starting positions, from which r²SCAN+rVV10 relaxed it, with its middle held. A reconstruction may have been missed.", "The remaining notes are on the crystal's structure and ground state.", "Where empty 5f levels set the gap, that in r²SCAN+rVV10 can be far narrower than a hybrid functional's, and we haven't tested it against measurement.", "With spin–orbit coupling a gap in r²SCAN+rVV10 is usually too narrow, so it needn't be nearer the real one than the gap without."], "caution": "Some of these results are doubtful; see the notes after them.", "values": {"surface_energy_J_per_m2": 0.33, "ionisation_energy_eV": 7.25, "electron_affinity_eV": 4.51, "ionisation_energy_hse06_eV": 7.99, "electron_affinity_hse06_eV": 3.51, "gap_at_face_eV": 2.41, "filled_surface_states_above_valence_top_eV": 0.33, "tensile_surface_stress_averaged_over_directions_N_per_m": 0.1, "outer_atoms_move_out_from_slab_middle_A": {"F": -1.06, "O": -0.15}}, "structure": {"cell": {"a": 6.563, "b": 6.883, "c": 9.009, "alpha": 102.76, "beta": 109.6, "gamma": 97.99}, "sites": [["N", "2i", 0.1791, 0.4077, 0.4887], ["H", "2i", 0.0664, 0.8024, 0.7272], ["H", "2i", 0.11, 0.7979, 0.5437], ["H", "2i", 0.1488, 0.4582, 0.7174], ["H", "2i", 0.2376, 0.4851, 0.4184], ["H", "2i", 0.2718, 0.3609, -0.0226], ["H", "2i", 0.2776, 0.3048, 0.5106], ["H", "2i", 0.3728, 0.6327, 0.7127], ["U", "2i", 0.3159, 0.882, 0.2558], ["C", "2i", 0.0578, 0.703, 0.6123], ["C", "2i", 0.1996, 0.551, 0.6466], ["P", "2i", 0.1807, 0.3303, 0.0927], ["O", "2i", 0.0728, 0.7191, 0.9901], ["O", "2i", 0.0797, 0.889, 0.3123], ["O", "2i", 0.2668, 0.5274, 0.2367], ["O", "2i", 0.2651, 0.1567, 0.1547], ["O", "2i", 0.4394, 0.1262, 0.7879], ["F", "2i", 0.5014, 0.1797, 0.4847]], "relaxed_in": "r²SCAN+rVV10", "starting_structure": "a measured one from the Crystallography Open Database", "slab": {"atoms": 180, "thickness_A": 20.9, "surface_cell": {"a": 6.88, "b": 13.2, "gamma": 106.8}}}, "ground_state": {"method": "r²SCAN+rVV10", "program": "dft", "energy_above_hull_meV_per_atom": 126, "magnetic_order": "none"}, "notes_on_the_results": {"notes": ["Relaxing moves F atoms by up to 1.4 Å, so the values are of a face that has rearranged, and may no longer end as it was cut.", "The band edges in HSE06 rest on its gap for the crystal, of 4.48 eV. Spin–orbit coupling, which is left out, may narrow this gap, as it does those of UO₃'s forms by 0.4 to 1.0 eV (Wei et al., 2025). Without it, HSE06's gaps for four of those are 0.3 to 1.3 eV wider than the measured ones. A uranyl group also absorbs light from about 2.5 eV (Skrodzki et al., 2018, Sci. Rep. 8, 11629), by an excitation within the group, which a band gap leaves out.", "The cut breaks 2.3 U–F (2.39 Å) bonds per nm², besides 2.3 H···O (1.79 Å) hydrogen bonds, for the two new faces together.", "The values leave out spin–orbit coupling, which takes the crystal's gap from 2.74 to 2.47 eV, and can move both band edges.", "Another cut of this face gives 0.46 J/m²."]}, "run_times": {"this_property": ["The learned potential PET-OMat, first guess at the structure, which DFT may not use (36 atoms): 21 s on 4 vCPUs (Intel Xeon).", "The learned potential PET-OMat, screening and relaxations of candidate slabs, 4 runs: from 2.7 min (at most 128 atoms, 1 face) to 24 min (at most 128 atoms, 13 faces) on 16 vCPUs, summing to 38 min.", "r²SCAN+rVV10 relaxation in a fixed cell, 8 runs (cell with vacuum): from 46 s (72 atoms, 6 k-points, 8 steps) to 2.6 min (108 atoms, 6 k-points, 17 steps) on 16 vCPUs, summing to 13 min.", "r²SCAN+rVV10 single point, 15 runs: from 7 s (36 atoms, 36 k-points) to 2.1 min (180 atoms, 6 k-points, cell with vacuum) on 16 vCPUs, summing to 7.1 min.", "r²SCAN+rVV10 single point with band energies, 6 runs: from 8 s (36 atoms, 36 k-points, bands at 1 k-point) to 1.9 min (180 atoms, 6 k-points, bands at 17 k-points, cell with vacuum) on 16 vCPUs, summing to 5.8 min.", "HSE06 single point with band energies (36 atoms, 36 k-points, bands at 1 k-point): 1.9 min on 32 vCPUs (Intel Xeon).", "HSE06 single point, 4 runs (cell with vacuum): from 9.2 min (72 atoms, 4 k-points) to 52 min (108 atoms, 2 k-points) on 16 vCPUs, summing to 99 min.", "Together these used 44 vCPU-hours.", "These runs were for 4 cuts of its faces together."]}}